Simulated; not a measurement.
{"formula": "BaCa(BO3)F", "space_group": "Cm", "property": "orbital make-up of the electronic states", "method": {"name": "r²SCAN, with Löwdin's projections of the states", "program": "our DFT code", "known_error": "In our tests on 61 crystals, our DFT code and VASP agreed within 0.05 eV on a centre and 1 point on a share nine times in ten, but another choice of orbitals often changes a share by 10 to 60% of itself, and typically moves a centre by 0.1 eV, or by 0.3 for an early metal's d and 0.7 for a metal's p."}, "notes": ["Our DFT code projects the states on free atoms' orbitals, made orthogonal by Löwdin's method, and our own script averages over energy, so counts and shares are approximate.", "A shell's centre is the mean energy of the middle 80% of its filled states, over all its element's atoms, and its marks are the means around their 10% and 90% points. Its count includes its share of the bonds, so a formally empty shell has one too.", "What a shell has below the lowest energy that is counted, as in the 2s bands of N, O and F, is left out, so its count can be short.", "Energies are from the valence-band top, and states are counted down to −12 eV, or −17 for Ba 5p. A shell may have gaps between its marks, so its centre is a mean and needn't be a level. Weight in a distant band can pull a mark far out, and the centre too.", "The shares of the highest filled and the lowest empty state are means over any states that are degenerate with them. Those within 0.3 eV can differ, since a flatter band nearby can outweigh that state.", "The empty d shells of Ba and Ca are projected on for the shares, and not for the counts.", "The d shells of Ba and Ca are wide enough to take in part of the neighbours' states, so their weight in the filled states can be too high.", "These states are calculated without spin–orbit coupling, which would split Ba 5p.", "The remaining notes are on the crystal's structure and ground state.", "The gap in r²SCAN is typically 20 to 30% too narrow, by our tests."], "caution": "Some of these results are doubtful; see the notes after them.", "values": {"filled_shells": {"Ba 5p": {"electrons_per_atom": 5.9, "centre_eV": -11.03, "lower_mark_eV": -11.3, "upper_mark_eV": -10.3}, "B 2p": {"electrons_per_atom": 1.1, "centre_eV": -3.9, "lower_mark_eV": -4.5, "upper_mark_eV": -3.2}, "O 2p": {"electrons_per_atom": 5.2, "centre_eV": -2.29, "lower_mark_eV": -4.9, "upper_mark_eV": -0.7}, "F 2p": {"electrons_per_atom": 5.8, "centre_eV": -3.85, "lower_mark_eV": -4.4, "upper_mark_eV": -3.3}}, "shares_within_0.3_eV_of_the_valence_band_top_percent": {"O 2p": 93, "Ba 5d": 4, "Ca 3d": 1, "the rest": 2}, "shares_within_0.3_eV_of_the_conduction_band_bottom_percent": {"Ba 5d": 24, "Ca 3d": 3, "O 2p": 2, "F 2p": 1, "the rest": 70}, "shares_of_the_highest_filled_state_percent": {"O 2p": 95, "Ba 5d": 2, "Ca 3d": 1, "the rest": 2}, "shares_of_the_lowest_empty_state_percent": {"Ba 5d": 21, "Ca 3d": 2, "O 2p": 1, "the rest": 75}}, "structure": {"cell": {"a": 8.764, "b": 15.894, "c": 4.416, "beta": 90.69}, "sites": [["Ba", "2a", 0, 0, 0], ["Ba", "4b", 0.0787, 0.3494, 0.9376], ["Ca", "2a", 0.3355, 0, 0.4914], ["Ca", "4b", 0.4087, 0.3056, 0.4378], ["B", "2a", 0.7095, 0, 0.4639], ["B", "4b", 0.2193, 0.1629, 0.4528], ["O", "2a", 0.5913, 0, 0.6677], ["O", "4b", 0.1203, 0.0951, 0.4674], ["O", "4b", 0.1611, 0.244, 0.4467], ["O", "4b", 0.2697, 0.4252, 0.3629], ["O", "4b", 0.3756, 0.1508, 0.4449], ["F", "2a", 0.3105, 0, 0.9903], ["F", "4b", 0.4001, 0.3069, 0.9363]], "relaxed_in": "r²SCAN", "starting_structure": "a calculated one from the Materials Project"}, "ground_state": {"method": "r²SCAN", "program": "our DFT code", "energy_above_hull_meV_per_atom": 7, "magnetic_order": "none"}, "notes_on_the_results": {"notes": ["The highest energy at which Ba 5p holds most of the states is −10.71 eV, and the next band begins 4.95 eV above that.", "The rest of the states lies in shells that aren't named, such as most elements' outer s, or in no orbital, as between the atoms. At the conduction-band bottom it is so large that the named shells are a poor description. Most metals' empty p shells aren't projected on, so their neighbours' counts and shares take in part of that weight.", "The remaining notes are on the crystal's structure and ground state.", "The crystal's relaxation began in space group P1 with 21 atoms in the primitive cell, and ended within 0.03 Å of the higher symmetry of space group Cm."]}, "run_times": {"this_property": ["Our DFT code, r²SCAN single point with density of states, 2 runs (21 atoms, 96 k-points, 728-point k-mesh for the density of states): 2.4 to 2.6 min each on 16 vCPUs (AMD EPYC).", "Of these, the runs added for the analysis of the shells (methods run: r²SCAN) used 38 vCPU-minutes.", "Of these, the runs added for the analysis of the band edges (methods run: r²SCAN) used 42 vCPU-minutes.", "A calculation may also rest on runs that weren't added for it."]}}